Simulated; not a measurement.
{"formula": "C2H5AgN2O5", "space_group": "P2_1/c", "property": "surface energy and band edges", "of": {"face": "(0 1 0)", "termination": "2 O, with H at 0.14 Å beneath it as cut"}, "method": {"name": "r²SCAN+rVV10 on a slab, with HSE06 for the band edges that are marked so", "program": "dft", "known_error": "In our tests on ten faces, ionisation energies were on average 0.4 eV off in HSE06 and 0.8 in r²SCAN, and up to 1.1 and 1.7 too low (MgO), and seven faces' affinities 0.3 and 0.4 eV off on average, and up to 0.9 and 1.2; the surface energy is untested."}, "notes": ["Layers, chains or molecules can stay where they began, with forces under the limit, so the outer atoms' moves are unsure.", "The cut breaks only hydrogen bonds, 7.0 H···O (1.94 Å) per nm², for the two new faces together.", "The slab is bare and stoichiometric. A learned potential (PET-OMat) chose its cut, and r²SCAN+rVV10 relaxed it from the crystal's own positions, with its middle held. A reconstruction may have been missed.", "The remaining notes are on the crystal's structure and ground state.", "r²SCAN+rVV10 puts Cu's and Ag's filled d levels too high, so such a compound's gap is typically 0.8 to 1.5 eV too narrow, and can close."], "structure": {"cell": {"a": 5.503, "b": 19.049, "c": 5.261, "beta": 100.06}, "sites": [["Ag", "4e", 0.1722, 0.0168, 0.3527], ["C", "4e", 0.3403, 0.5729, 0.3658], ["C", "4e", 0.4668, 0.1142, 0.9558], ["O", "4e", 0.0244, 0.1389, 0.581], ["O", "4e", 0.1331, 0.5642, 0.4298], ["O", "4e", 0.1932, 0.7083, 0.1964], ["O", "4e", 0.208, 0.211, 0.358], ["O", "4e", 0.4093, 0.547, 0.1686], ["N", "4e", 0.0131, 0.1867, 0.4139], ["N", "4e", 0.4249, 0.6594, 0.7233], ["H", "4e", 0.339, 0.7025, 0.6302], ["H", "4e", 0.2888, 0.6347, 0.8031], ["H", "4e", 0.3406, 0.0772, 0.8421], ["H", "4e", 0.3593, 0.1467, 0.0657], ["H", "4e", 0.4401, 0.1771, 0.6273]], "relaxed_in": "r²SCAN+rVV10", "starting_structure": "a measured one from the Crystallography Open Database", "slab": {"atoms": 120, "thickness_A": 38.1, "surface_cell": {"a": 5.26, "b": 5.5, "gamma": 100.1}}}, "values": {"surface_energy_J_per_m2": 0.23, "ionisation_energy_eV": 6.1, "electron_affinity_eV": 3.24, "ionisation_energy_hse06_eV": 6.93, "electron_affinity_hse06_eV": 2.8, "gap_at_face_eV": 2.86, "tensile_surface_stress_averaged_over_directions_N_per_m": 0.2, "outer_atoms_move_out_from_slab_middle_A": {"O": {"least": -0.1, "greatest": 0.01}}}, "ground_state": {"method": "r²SCAN+rVV10", "program": "dft", "energy_above_hull_meV_per_atom": 376, "magnetic_order": "none"}, "notes_on_the_results": {"notes": ["Another cut of this face gives 0.54 J/m².", "The remaining notes are on the crystal's structure and ground state.", "Its volume ends 6% smaller than in the measured structure from which it began. The calculation leaves out thermal and zero-point expansion."]}, "run_times": {"this_property": ["The learned potential PET-OMat, first guess at the structure, which DFT may not use (60 atoms): 37 s on 4 vCPUs (AMD EPYC).", "The learned potential PET-OMat, screening and relaxations of candidate slabs, 6 runs: from 13 s (at most 128 atoms) to 36 min (at most 200 atoms, 8 faces) on 16 vCPUs (AMD EPYC), summing to 86 min.", "r²SCAN+rVV10 relaxation in a fixed cell, 8 runs (cell with vacuum): from 36 s (60 atoms, 12 k-points, 7 steps) to 12 min (300 atoms, 3 k-points, 19 steps) on 16 vCPUs, summing to 23 min.", "r²SCAN+rVV10 single point, 15 runs: from 12 s (60 atoms, 9 k-points, cell with vacuum) to 3.0 min (300 atoms, 3 k-points, cell with vacuum) on 16 vCPUs, summing to 13 min.", "r²SCAN+rVV10 single point with band energies, 6 runs: from 12 s (60 atoms, 20 k-points, bands at 1 k-point) to 8.2 min (300 atoms, 3 k-points, bands at 11 k-points, cell with vacuum) on 16 vCPUs (Intel Xeon), summing to 16 min.", "HSE06 single point with band energies (60 atoms, 20 k-points, bands at 2 k-points): 29 s on 32 vCPUs (AMD EPYC).", "HSE06 single point, 3 runs (cell with vacuum): from 38 s (60 atoms, 9 k-points) to 5.2 min (120 atoms, 3 k-points) on 16 vCPUs, summing to 7.5 min.", "Together these used 39 vCPU-hours.", "These runs were for 4 cuts of its faces together."]}}